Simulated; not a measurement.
{"formula": "MgPd3", "space_group": "I4/mmm", "property": "phonon-limited electrical resistivity", "method": {"name": "Harmonic phonons and their coupling to the electrons by linear response in r²SCAN, without spin–orbit coupling, and then the Boltzmann equation, whose result our own script scales to the converged plasma energy", "program": "dft", "known_error": "In our tests it gave 0.35 to 1.6 times the measured resistivities of 37 compounds, and typically 0.85 times."}, "notes": ["The mesh of phonons stands for a supercell 11 Å wide. The electrons' smearing of 0.4 eV, with which the phonons were calculated, can hide a weak charge-density wave. For the sums over the Fermi surface, the phonons and their coupling were interpolated onto a much denser mesh.", "The resistivity that is given without an axis is the inverse of the conductivity's mean over directions, the mean free path is a mean too, and the plasma energy a root mean square.", "In our tests on 20 superconductors, λ in r²SCAN was typically 1.5 times the value inferred from experiment."], "caution": "Some of these results are doubtful; see the notes after them.", "structure": {"cell": {"a": 3.93, "c": 15.742}, "sites": [["Mg", "4e", 0, 0, 0.1234], ["Pd", "4c", 0, 0.5, 0], ["Pd", "4d", 0, 0.5, 0.25], ["Pd", "4e", 0, 0, 0.3746]], "relaxed_in": "r²SCAN", "starting_structure": "a calculated one from the Materials Project"}, "values": {"resistivity_300K_microohm_cm": 18, "resistivity_by_axis_300K_microohm_cm": {"a": 15, "c": 29}, "resistivity_rise_300K_percent_per_K": 0.35, "resistivity_77K_microohm_cm": 3.2, "resistivity_of_8nm_wire_along_best_of_three_axes_300K_microohm_cm": 34, "current_weighted_mean_free_path_300K_nm": 13, "drude_lifetime_300K_fs": 15, "electronic_thermal_conductivity_by_wiedemann_franz_300K_W_per_m_K": 42, "plasma_energy_eV": 4.3, "plasma_energy_by_axis_eV": {"a": 4.7, "c": 3.4}, "root_mean_square_fermi_speed_1e6_m_per_s": 0.31, "states_of_both_spins_at_fermi_level_per_eV_per_atom": 1.09, "electron_phonon_coupling_lambda": 0.36, "transport_electron_phonon_coupling": 0.35, "phonon_energy_below_which_half_of_the_transport_coupling_lies_meV": 14, "phonon_energy_below_which_half_of_the_resistivity_at_77K_lies_meV": 12}, "ground_state": {"method": "r²SCAN", "program": "dft", "energy_above_hull_meV_per_atom": 0, "magnetic_order": "none"}, "notes_on_the_results": {"notes": ["The density of states is averaged over much less than 0.1 eV, and a mean over that range differs from it.", "In μΩ cm, the resistivity is 1207 times the transport coupling, λ_tr, over the square of the plasma energy in eV, times 0.97 for how fully 300 K excites the phonons, and times 0.80 for the rest: the current favours the states that scatter least, and the bands change within kT of the Fermi level. The rise with temperature and the value at 77 K are by Ziman's formula, which at 77 K lay 10 to 80% above the full Boltzmann equation in our tests.", "The wire is a square one along a, the best of three directions at right angles, whose walls scatter every electron diffusely. Wires in other directions may differ: in our two tests on cubic metals, they gave up to 7% more in NiAl, and about twice as much in ReO₃.", "The mean free path isn't scaled to the converged plasma energy, and its convergence with the mesh for the Fermi surface wasn't checked. With an eighth of the points on the mesh for the Fermi surface, the resistivity comes out 5% lower, and changes by up to 6% along single directions, and the wire's differs by under 1%. That is usually mostly the coarser mesh's own error, and no error bar. The full mesh's density of states is within 3% of the converged one. The phonons' own mesh wasn't refined. The phonons were calculated directly at none of the wavevectors that would double the primitive cell, so an instability there could be missed.", "The Fermi level lies on a narrow peak, where the density of states is 34% above its mean over about 0.2 eV either way. The smeared phonons don't feel that peak, and scattering would wash it out, so λ may be too high. Spin fluctuations are left out, and if they are strong here they would add to the resistivity."]}, "run_times": {"this_property": ["r²SCAN single point, 2 runs (8 atoms): 5 s (64 k-points) and 17 s (800 k-points) on 4 vCPUs (AMD EPYC).", "r²SCAN relaxation (8 atoms, 400 k-points, 4 steps): 16 s on 4 vCPUs (AMD EPYC).", "r²SCAN DFPT electron–phonon coupling with its ground state, Boltzmann resistivity and Eliashberg equations (8 atoms, 243 k-points, 9-point q-mesh, 4,608-point fine k- and q-mesh): 52 min on 60 vCPUs (Intel Xeon).", "Together these used 52 vCPU-hours."]}}